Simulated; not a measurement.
{"formula": "YVO4", "space_group": "I4_1/amd", "property": "the gap and the moments in a hybrid functional", "method": {"name": "a hybrid functional, starting from the crystal as relaxed in r²SCAN", "program": "dft", "settings": {"hybrid": "r2SCANh"}, "run_in": "r²SCANh", "as_run": ["The DFT code calculated the crystal as relaxed in r²SCAN, with no atom moved, in r²SCANh, which has 10% exact exchange at every range, with the rest of exchange and correlation from r²SCAN."], "in_general": "Bands and any moments are made self-consistent in the hybrid from the ground state's magnetic order, with atoms held and without spin–orbit coupling. The less a crystal screens, the more exact exchange it needs. In our tests against 125 nonmagnetic solids' measured gaps, HSE06 was mostly nearer where PBE0 gave under 5 eV, which averaged 0.5 too wide. PBE0 was nearer above. Beyond 6.5 eV both fell short. The DFT code gives the levels and the moments, and our own scripts find the band edges among them."}, "notes": ["The DFT code calculated the crystal as relaxed in r²SCAN, with no atom moved, in r²SCANh, which has 10% exact exchange at every range, with the rest of exchange and correlation from r²SCAN."], "values": {"band_gap_by_r²SCANh_in_eV": 4.2}, "structure": {"origin_choice": 2, "cell": {"a": 7.129, "c": 6.284}, "sites": [["Y", "4a", 0, 0.75, 0.125], ["V", "4b", 0, 0.25, 0.375], ["O", "16h", 0, 0.066, 0.2014]], "relaxed_in": "r²SCAN", "starting_structure": "a measured one from the Crystallography Open Database"}, "notes_on_the_results": {"notes": ["Band gap (r²SCANh): 4.20 eV, direct, at Γ. r²SCAN's own gap is 3.34 eV, and direct."]}, "run_times": {"this_calculation": ["r²SCANh single point with band energies (12 atoms, 32 k-points, bands at 1 k-point): 14 s on 16 vCPUs (AMD EPYC)."]}}